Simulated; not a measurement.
{"material": "TaV₂ on GaP(110)", "family": "metallic compounds on III–V and II–VI semiconductors", "design": {"semiconductor": "GaP", "face": "(110)", "contact": "TaV2"}, "name": "TaV₂ on GaP(110)", "semiconductor": "GaP", "semiconductor_face": "(110)", "contact": "TaV2", "contact_structure": "relaxed from COD 1527465", "contact_space_group": "Fd-3m", "spin": "none, so any magnetic order is left out", "terminating_element": null, "segregated_element": null, "method": "Periodic cells of alternating semiconductor and contact, each with two interfaces and its own orientation of the contact, which takes the strain. The learned potential PET-MAD chose each cell's endings and arrangement. Our DFT code then relaxed all but the semiconductor's middle in r²SCAN (PAW, 480 eV). A barrier joins r²SCAN's Fermi level to the bulk's HSE06 band edges through the electrostatic potential in that middle, with spin–orbit coupling in the valence edge. It and the interface energy are means of the cell's two interfaces. The interface energy is against the bulk semiconductor and the strained contact, whose strain energy is the learned potential's, at the chemical potentials given, which are in the middle of any range that is left free, and against the pure element for any added atoms. That with no reservoir has each cell at the potentials that favour it least, of those that the two crystals allow. A relaxation has settled once its forces are under 0.12 eV/Å and the next step promises under 0.03 eV, or once they are under 0.35 eV/Å and two steps have gained under 0.03 eV.", "check_against_measurements": {"summary": "This method failed its comparison with measurements on such contacts. Against 47 published barriers of cleanly laid contacts on III–V crystals, nearly all pure metals and two on an antimony-covered face, it was 0.30 eV off (root mean square), and 0.19 eV too low on average. The difference between two contacts on one crystal was 0.22 eV off, which is worse than the 0.17 eV of predicting none, though the difference between two semiconductors under one metal did beat that. These compounds, the ordered alloys and interface energies are unchecked. So these values are this method's, and aren't known to be a real contact's.", "properties": {}}, "notes": ["every interface is clean and at 0 K; the search lets the outer 3 to 4 Å of each crystal mix, which for a reactive metal can take up most or all of the contact, as that may be only 11 Å thick", "the search is short and can miss the lowest arrangement, and the barriers have no image lowering or band bending", "the k-mesh is shifted to leave out the zone's centre, so states at a band's very edge aren't sampled; a negative barrier means that the Fermi level lies in the band, and its size is rough", "VASP supplied the band edges' small steps from the k-mesh to the true extrema, and the spin–orbit shift"], "caution": "Some of these results are doubtful; see the notes after them.", "electron_barrier_eV": 1.09, "hole_barrier_eV": 1.15, "hse06_band_gap_eV": 2.23, "interface_energy_J_per_m2": 0.04, "interface_energy_with_no_reservoir_J_per_m2": 0.39, "values_are": "means over the cells", "cells_without_a_result": 0, "barrier_standard_error_eV": 0.14, "barrier_standard_error_is": "from the 0.14 eV by which such a contact's cells usually scatter", "chemical_potentials_against_the_elements_eV": {"Ga": -0.53, "P": -0.53, "Ta": -0.18, "V": -0.09}, "cells": [{"contact_face": "(110)", "contact_strains_percent": [-6.0, -6.0], "area_angstrom2": 63.0, "formula": "Ga38P43Ta20V41", "electron_barrier_eV": 1.09, "hole_barrier_eV": 1.15, "interface_energy_J_per_m2": 0.04, "rough_electron_barriers_at_the_semiconductors_upper_and_lower_faces_from_the_field_in_its_middle_eV": [1.22, 0.95], "k_mesh": [4, 4, 1], "largest_force_eV_per_angstrom": 0.11, "relaxation_settled": true, "thickest_mixed_layer_angstrom": 1.7, "contact_atoms": 61, "contact_atoms_over_3.6_angstrom_from_the_semiconductors": 34, "structure_from_the_learned_potential": {"lattice_angstrom": [[3.854, 5.45, 0.0], [-7.707, 5.45, 0.0], [-3.697, 2.754, 38.573]], "species": ["V", "V", "V", "V", "Ta", "Ta", "Ta", "Ta", "V", "V", "V", "V", "P", "P", "V", "V", "P", "P", "Ga", "V", "Ga", "P", "P", "P", "Ga", "Ga", "Ga", "Ga", "Ga", "Ga", "P", "P", "P", "Ga", "P", "Ga", "P", "Ga", "P", "Ga", "P", "Ga", "P", "Ga", "P", "Ga", "P", "Ga", "P", "Ga", "P", "Ga", "P", "Ga", "P", "Ga", "P", "Ga", "P", "Ga", "P", "Ga", "P", "Ga", "P", "Ga", "P", "Ga", "P", "Ga", "P", "Ga", "P", "Ga", "P", "P", "P", "Ga", "P", "Ga", "Ga", "Ga", "P", "Ga", "P", "Ga", "P", "Ga", "Ga", "V", "V", "P", "Ga", "P", "P", "P", "P", "P", "V", "V", "V", "V", "Ta", "Ta", "Ta", "Ta", "V", "V", "V", "V", "Ta", "Ta", "Ta", "Ta", "V", "V", "V", "V", "V", "V", "V", "V", "Ta", "Ta", "Ta", "Ta", "V", "V", "V", "V", "V", "V", "V", "V", "Ta", "Ta", "Ta", "Ta", "V", "V", "V", "V"], "cartesian_positions_angstrom": [[-5.609, 5.198, -15.254], [2.031, 3.807, -15.262], [-1.796, 6.522, -15.088], [-1.795, 2.498, -15.065], [3.509, 5.92, -13.97], [-3.23, 8.519, -13.945], [0.625, 5.881, -13.846], [-0.365, 8.59, -13.832], [-5.642, 7.21, -13.792], [-1.793, 4.538, -13.702], [0.147, 3.133, -13.692], [-3.739, 5.873, -13.649], [2.308, 3.964, -12.969], [-5.878, 5.0, -12.942], [-1.773, 6.654, -12.194], [-1.87, 2.433, -12.11], [-3.319, 4.302, -11.752], [-0.314, 4.661, -11.761], [0.51, 1.472, -11.597], [1.952, 5.573, -11.375], [-4.042, 8.168, -11.235], [-5.676, 6.846, -9.771], [-1.988, 1.642, -9.689], [-1.968, 6.933, -9.708], [-3.756, 5.384, -9.662], [-3.893, 10.552, -9.692], [-0.062, 5.608, -9.501], [-5.782, 8.155, -7.748], [-1.926, 8.176, -7.706], [-1.917, 2.768, -7.638], [-3.861, 4.084, -7.712], [0.019, 4.087, -7.722], [-3.843, 9.525, -7.619], [-3.853, 5.454, -5.775], [-1.917, 6.799, -5.795], [-7.7, 5.475, -5.735], [-5.777, 6.818, -5.803], [0.006, 5.439, -5.77], [-1.927, 1.354, -5.774], [-1.927, 8.175, -3.854], [-3.854, 4.088, -3.854], [-5.781, 8.175, -3.854], [-3.854, 9.538, -3.854], [-1.927, 2.725, -3.854], [0.0, 4.088, -3.854], [-3.854, 5.45, -1.927], [-1.927, 6.812, -1.927], [-7.708, 5.45, -1.927], [-5.781, 6.812, -1.927], [0.0, 5.45, -1.927], [-1.927, 1.362, -1.927], [-1.927, 8.175, 0.0], [-3.854, 4.088, 0.0], [-5.781, 8.175, 0.0], [-3.854, 9.538, 0.0], [-1.927, 2.725, 0.0], [0.0, 4.088, 0.0], [-3.854, 5.45, 1.927], [-1.927, 6.812, 1.927], [-7.708, 5.45, 1.927], [-5.781, 6.812, 1.927], [0.0, 5.45, 1.927], [-1.927, 1.362, 1.927], [-1.927, 8.175, 3.854], [-3.854, 4.088, 3.854], [-5.781, 8.175, 3.854], [-3.854, 9.538, 3.854], [-1.927, 2.725, 3.854], [0.0, 4.088, 3.854], [-3.837, 5.453, 5.807], [-1.918, 6.843, 5.822], [-7.708, 5.441, 5.769], [-5.784, 6.801, 5.8], [-0.024, 5.455, 5.739], [-1.945, 1.326, 5.738], [-0.027, 4.003, 7.607], [-3.864, 9.502, 7.674], [-1.993, 2.72, 7.598], [-3.83, 4.17, 7.814], [-1.88, 8.203, 7.779], [-5.772, 8.136, 7.751], [-0.395, 5.348, 9.462], [1.658, 6.667, 9.459], [-3.821, 10.753, 9.63], [-5.778, 6.762, 9.688], [-3.751, 5.562, 9.829], [-1.914, 7.105, 9.874], [-1.334, 3.154, 10.756], [-3.381, 9.046, 11.515], [0.149, 7.135, 11.544], [2.274, 5.859, 11.663], [-3.338, 4.157, 11.749], [0.78, 1.613, 11.762], [0.238, 4.724, 11.996], [-1.565, 6.885, 13.116], [-5.694, 5.03, 13.164], [2.479, 4.054, 13.203], [-1.805, 2.192, 13.19], [-1.628, 4.529, 13.736], [-3.556, 5.86, 13.854], [0.317, 3.192, 13.932], [-5.469, 7.265, 14.031], [-4.018, 3.207, 14.157], [-0.147, 0.516, 14.239], [-3.088, 8.566, 14.248], [0.736, 5.865, 14.276], [-1.667, 6.488, 15.464], [-1.602, 2.555, 15.498], [-5.449, 5.229, 15.514], [2.203, 3.838, 15.53], [-3.088, 4.514, 16.74], [-4.03, 7.255, 16.766], [0.779, 1.801, 16.772], [-0.182, 4.536, 16.784], [-1.632, 8.604, 16.792], [0.289, 7.256, 16.784], [2.224, 5.904, 16.814], [-3.55, 9.979, 16.824], [-1.628, 2.494, 18.12], [-5.478, 5.219, 18.132], [2.222, 3.838, 18.14], [-1.641, 6.563, 18.113], [-0.176, 0.448, 19.456], [-4.04, 3.179, 19.425], [-3.084, 8.612, 19.452], [0.773, 5.88, 19.433], [0.302, 3.162, 19.442], [-3.567, 5.892, 19.437], [-1.636, 4.528, 19.429], [-5.484, 7.253, 19.452], [-1.644, 6.568, 20.731], [2.224, 3.839, 20.788], [-1.625, 2.487, 20.739], [-5.489, 5.223, 20.792], [-0.174, 4.53, 22.09], [-4.049, 7.269, 22.138], [0.781, 1.795, 22.146], [-3.094, 4.527, 22.094], [0.294, 7.249, 22.034], [-3.556, 9.982, 22.149], [-1.641, 8.641, 22.088], [2.227, 5.87, 22.093]]}, "structure_relaxed_in_r2scan": {"lattice_angstrom": [[3.854, 5.45, 0.0], [-7.707, 5.45, 0.0], [-3.68, 2.725, 38.612]], "species": ["V", "V", "V", "V", "Ta", "Ta", "Ta", "Ta", "V", "V", "V", "V", "P", "P", "V", "V", "P", "P", "Ga", "V", "Ga", "P", "P", "P", "Ga", "Ga", "Ga", "Ga", "Ga", "Ga", "P", "P", "P", "Ga", "P", "Ga", "P", "Ga", "P", "Ga", "P", "Ga", "P", "Ga", "P", "Ga", "P", "Ga", "P", "Ga", "P", "Ga", "P", "Ga", "P", "Ga", "P", "Ga", "P", "Ga", "P", "Ga", "P", "Ga", "P", "Ga", "P", "Ga", "P", "Ga", "P", "Ga", "P", "Ga", "P", "P", "P", "Ga", "P", "Ga", "Ga", "Ga", "P", "Ga", "P", "Ga", "P", "Ga", "Ga", "V", "V", "P", "Ga", "P", "P", "P", "P", "P", "V", "V", "V", "V", "Ta", "Ta", "Ta", "Ta", "V", "V", "V", "V", "Ta", "Ta", "Ta", "Ta", "V", "V", "V", "V", "V", "V", "V", "V", "Ta", "Ta", "Ta", "Ta", "V", "V", "V", "V", "V", "V", "V", "V", "Ta", "Ta", "Ta", "Ta", "V", "V", "V", "V"], "cartesian_positions_angstrom": [[-5.656, 5.208, -15.194], [2.038, 3.87, -15.2], [-1.803, 6.577, -15.096], [-1.804, 2.528, -15.07], [3.477, 5.965, -13.904], [-3.24, 8.567, -13.928], [0.604, 5.928, -13.85], [-0.372, 8.62, -13.866], [-5.666, 7.247, -13.752], [-1.796, 4.573, -13.719], [0.134, 3.175, -13.673], [-3.738, 5.912, -13.681], [2.325, 3.975, -12.852], [-5.87, 5.032, -12.834], [-1.716, 6.703, -12.228], [-1.904, 2.488, -12.155], [-3.337, 4.408, -11.762], [-0.356, 4.658, -11.734], [0.414, 1.404, -11.478], [1.819, 5.673, -11.367], [-3.938, 7.957, -11.319], [-5.581, 6.95, -9.827], [-2.129, 1.766, -9.747], [-1.984, 6.854, -9.674], [-3.807, 5.343, -9.625], [-4.063, 10.217, -9.902], [-0.085, 5.571, -9.465], [-5.73, 8.146, -7.759], [-1.935, 8.154, -7.717], [-1.912, 2.762, -7.648], [-3.871, 4.064, -7.669], [0.048, 4.061, -7.682], [-3.825, 9.544, -7.676], [-3.86, 5.453, -5.771], [-1.923, 6.799, -5.786], [-7.696, 5.469, -5.767], [-5.773, 6.82, -5.797], [0.006, 5.441, -5.769], [-1.923, 1.355, -5.773], [-1.927, 8.175, -3.854], [-3.854, 4.088, -3.854], [-5.781, 8.175, -3.854], [-3.854, 9.538, -3.854], [-1.927, 2.725, -3.854], [0.0, 4.088, -3.854], [-3.854, 5.45, -1.927], [-1.927, 6.812, -1.927], [-7.708, 5.45, -1.927], [-5.781, 6.812, -1.927], [0.0, 5.45, -1.927], [-1.927, 1.362, -1.927], [-1.927, 8.175, 0.0], [-3.854, 4.088, 0.0], [-5.781, 8.175, 0.0], [-3.854, 9.538, 0.0], [-1.927, 2.725, 0.0], [0.0, 4.088, 0.0], [-3.854, 5.45, 1.927], [-1.927, 6.812, 1.927], [-7.708, 5.45, 1.927], [-5.781, 6.812, 1.927], [0.0, 5.45, 1.927], [-1.927, 1.362, 1.927], [-1.927, 8.175, 3.854], [-3.854, 4.088, 3.854], [-5.781, 8.175, 3.854], [-3.854, 9.538, 3.854], [-1.927, 2.725, 3.854], [0.0, 4.088, 3.854], [-3.841, 5.452, 5.814], [-1.918, 6.841, 5.812], [-7.709, 5.449, 5.773], [-5.78, 6.806, 5.79], [-0.02, 5.456, 5.735], [-1.946, 1.336, 5.739], [-0.041, 4.008, 7.575], [-3.862, 9.502, 7.66], [-1.989, 2.7, 7.636], [-3.83, 4.166, 7.806], [-1.882, 8.2, 7.774], [-5.784, 8.155, 7.733], [-0.434, 5.277, 9.491], [1.641, 6.572, 9.429], [-3.845, 10.773, 9.619], [-5.804, 6.799, 9.68], [-3.782, 5.561, 9.822], [-1.936, 7.103, 9.867], [-1.376, 3.086, 10.7], [-3.359, 8.995, 11.473], [0.176, 7.141, 11.532], [2.287, 5.942, 11.715], [-3.348, 4.171, 11.749], [0.771, 1.706, 11.766], [0.249, 4.726, 11.969], [-1.534, 6.895, 13.131], [-5.695, 5.052, 13.138], [2.481, 4.075, 13.192], [-1.794, 2.214, 13.248], [-1.633, 4.525, 13.706], [-3.55, 5.874, 13.841], [0.313, 3.221, 13.995], [-5.464, 7.287, 14.059], [-4.002, 3.208, 14.222], [-0.161, 0.544, 14.276], [-3.073, 8.584, 14.279], [0.736, 5.882, 14.322], [-1.677, 6.514, 15.5], [-1.612, 2.56, 15.557], [-5.443, 5.231, 15.514], [2.235, 3.878, 15.554], [-3.08, 4.533, 16.788], [-4.037, 7.252, 16.78], [0.799, 1.84, 16.782], [-0.188, 4.541, 16.816], [-1.632, 8.612, 16.823], [0.284, 7.26, 16.84], [2.233, 5.918, 16.85], [-3.537, 10.002, 16.838], [-1.624, 2.504, 18.165], [-5.472, 5.232, 18.156], [2.229, 3.855, 18.169], [-1.645, 6.57, 18.154], [-0.179, 0.446, 19.492], [-4.049, 3.172, 19.479], [-3.069, 8.638, 19.489], [0.783, 5.901, 19.485], [0.3, 3.174, 19.49], [-3.557, 5.902, 19.486], [-1.636, 4.537, 19.482], [-5.475, 7.265, 19.492], [-1.633, 6.583, 20.801], [2.219, 3.837, 20.824], [-1.629, 2.501, 20.808], [-5.473, 5.233, 20.829], [-0.191, 4.519, 22.18], [-4.043, 7.264, 22.191], [0.789, 1.818, 22.185], [-3.066, 4.561, 22.189], [0.297, 7.268, 22.111], [-3.555, 9.995, 22.175], [-1.626, 8.66, 22.148], [2.228, 5.876, 22.125]]}}], "notes_on_the_results": {"notes": ["in cell 1 the two interfaces together are rich in the semiconductor's anions, as the search could choose among a face's endings and add atoms; a real contact with fewer to draw on could have another barrier", "in its cell the two crystals have mixed, so the interface isn't abrupt: the barrier there is that of the mixed layer found, and not of the contact's own crystal and face, and the interface energy includes the heat of that reaction, as far as this thin cell and short search let it go", "the search could add or remove atoms at the chemical potentials given, as if from a reservoir, and the interface energy includes what that gained; had the two crystals been their only source, with pure elements left over, the same cells would give 0.39 J/m², or less if those elements reacted in turn"]}, "run_times": ["structure search with the learned potential PET-MAD (142 atoms): 695 s on 16 vCPUs (AMD EPYC).", "r²SCAN relaxation in our DFT code (142 atoms): 231 s on 16 vCPUs (AMD EPYC).", "r²SCAN single point in our DFT code (142 atoms): 1,908 s on 16 vCPUs (Intel Xeon)."]}